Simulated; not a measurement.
{"formula": "Mg4MnTe4Se", "space_group": "I-4", "property": "effective masses", "method": {"name": "r²SCAN+rVV10 without spin–orbit coupling or phonons, as the bare bands' conductivity masses, averaged over each edge's carriers at 300 K", "program": "The DFT code and BoltzTraP2 26.3.1", "known_error": "We have no test on magnets, whose masses depend strongly on the functional."}, "notes": ["A carrier's mass is the harmonic mean over directions.", "The distance to the next band is the least at one k-point, among the states within 0.1 eV of the edge.", "Spin–orbit coupling on its heavy atoms can change the masses markedly.", "Spin–orbit coupling splits a degenerate valence top, and can make the holes' density-of-states mass lighter.", "The moments are held in their order, which a real crystal may have lost at 300 K. Another order, even of nearly the same energy, can halve or double a heavy mass.", "The remaining notes are on the crystal's structure and ground state.", "Without a U, the gap in r²SCAN+rVV10 of a compound with moments on an open d shell can be several times too narrow.", "With spin–orbit coupling a gap in r²SCAN+rVV10 is usually too narrow, so it needn't be nearer the real one than the gap without.", "r²SCAN+rVV10 can choose the wrong magnetic order, or give one to a crystal that really has none."], "caution": "The crystal's structure or ground state is in some doubt; see the notes after the results.", "structure": {"cell": {"a": 9.968, "c": 6.315}, "sites": [["Mg", "8g", 0.0946, 0.3089, 0.4828], ["Mn", "2a", 0, 0, 0], ["Te", "8g", 0.0989, 0.7985, 0.7536], ["Se", "2c", 0, 0.5, 0.25]], "relaxed_in": "r²SCAN+rVV10", "starting_structure": "a calculated one, made by putting other elements into a structure from the Materials Project or the Crystallography Open Database and relaxing it with the learned potential PET-OMat"}, "values": {"electron_mass_mₑ": 1.4, "electron_masses_by_direction_mₑ": {"in the ab plane": 1.3, "along c": 1.7}, "electron_density_of_states_mass_mₑ": 1.5, "effective_density_of_conduction_states_at_300_K_per_cm3": 4.7e+19, "distance_to_the_next_conduction_band_of_its_spin_eV": 0.0, "hole_mass_mₑ": 2.8, "hole_masses_by_direction_mₑ": {"in the ab plane": 3.7, "along c": 1.9}, "hole_density_of_states_mass_mₑ": 6.6, "effective_density_of_valence_states_at_300_K_per_cm3": 4.2e+20, "distance_to_the_next_valence_band_of_its_spin_eV": 0.0}, "ground_state": {"method": "r²SCAN+rVV10", "program": "dft", "energy_above_hull_meV_per_atom": 21, "magnetic_order": "antiferromagnetic"}, "notes_on_the_results": {"notes": ["Two bands of one spin meet at the valence top.", "The magnetic cell is twice as large as the crystal's primitive cell. That folds the bands, so the next band can be the same one, brought from another wavevector.", "The remaining notes are on the crystal's structure and ground state.", "The ground state's band edges weren't searched for again with spin–orbit coupling, so its gap with that may be too wide."]}, "run_times": {"this_property": ["r²SCAN+rVV10 single point with band energies, 7 runs (20 atoms, 80 k-points, spin-polarised): from 41 s (bands at 1 k-point) to 4.1 min (bands at 320 k-points) on 16 vCPUs (AMD EPYC), summing to 18 min.", "BoltzTraP2, band interpolation and Boltzmann transport (20 atoms, 20 bands, 450 irreducible k-points): 11 s on 4 vCPUs (Intel Xeon).", "Together these used 4.7 vCPU-hours."]}}